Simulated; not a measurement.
{"formula": "Lu2Ru2O7", "space_group": "Fd-3m", "property": "a calculation that gave no result", "of": {"calculation": "a search for hops corrected by DFT", "settings": {"ion": "O", "by": "interstitial", "directions": 1}}, "method": {"name": "a search for hops corrected by DFT, for the crystal as relaxed in r²SCAN", "program": "UPET 0.3.1, and the DFT code"}, "notes": ["Those differ slightly, which adds to the error of any difference between the runs, and can by itself fail a check.", "The remaining notes are on the crystal's structure and ground state.", "r²SCAN can choose the wrong magnetic order, or give one to a crystal that really has none."], "caution": "The crystal's structure or ground state is in some doubt; see the notes after the results.", "structure": {"origin_choice": 2, "cell": {"a": 10.051}, "sites": [["Lu", "16c", 0, 0, 0], ["Ru", "16d", 0.5, 0.5, 0.5], ["O", "8a", 0.125, 0.125, 0.125], ["O", "48f", 0.4111, 0.125, 0.125]], "relaxed_in": "r²SCAN", "starting_structure": "a calculated one from the Materials Project"}, "ground_state": {"method": "r²SCAN", "program": "dft", "energy_above_hull_meV_per_atom": 0, "magnetic_order": "antiferromagnetic", "kind_of_order_is_decided_in_this_method": false}, "notes_on_the_results": {"notes": ["No barrier is given for interstitial O, since DFT didn't settle the saddle in 10 steps from the learned potential's structure. The search ran in the learned potential PET-OMat, in a supercell of 88 atoms that repeats every 10.1 Å, with the crystal's lattice held. The interstitial is made by adding O²⁻, against a uniform background charge. The crystal's gap is too narrow to tell whether the interstitial keeps that charge, or passes some of it to the bands. As the potential relaxes it in this supercell, without DFT, the interstitial can rest in several forms. Form A is at (0.10, 0.15, 0.60), with 3 Ru at 1.98 Å and 6 O at 2.23 to 2.47 Å. Form B, which is 0.33 eV higher, is a pair of O atoms 2.22 Å apart that share one O2 site. Form C, which is 0.58 eV higher, is at (0.11, 0.11, 0.32), with 2 Lu at 2.14 Å and 1 O at 1.46 Å. Energies are counted from the interstitial's lowest form, and the potential's values, in the same supercell, are in brackets. Those values, all of the potential's other figures below and the lengths of the hops come from structures that the potential relaxed and DFT didn't. The interstitial's hops calculated in r²SCAN are one from form A to form B, in which 2 atoms move together, by 1.56 and 1.18 Å, with its saddle at 0.58 eV (0.46); one from form B to form B, in which 3 atoms move together, by 1.37, 0.78 and 0.78 Å, at 2.19 eV (0.59). DFT's steps broke off before they had settled the saddle at 2.19 eV, so that energy is only the last step's, and is no result. The potential's own energies, on structures that it relaxed and DFT didn't, give 0.59 eV in this supercell. Taken as they stand, DFT's give a path in all three directions at 2.19 eV. That figure comes from a run that broke down, so it is no result. As the potential relaxes it, form A has equivalent places 0.6 Å apart, which the search counts as one. No saddle was sought for the step between them, so if the path needs that step, the barrier may be higher. The potential's own figures are also in doubt, since the top of a hop that may decide the barrier changes from 0.59 to 0.77 eV between supercells of 88 and 176 atoms. Within one search, any second potential only recalculates the energies, with no atom moved, and its figures aren't given here.", "The remaining notes are on the crystal's structure and ground state.", "The magnetic order is undecided, since the states that were compared may fill their orbitals differently.", "In its magnetic order, a distortion shifts atoms by up to 0.02 Å, which is averaged out in the structure that is given.", "Without a U, the gap in r²SCAN of a compound with moments on an open d shell can be several times too narrow.", "The ground state leaves out spin–orbit coupling, which is strong on Ru, and can change or remove the moments, and with them the order and any gap."]}, "run_times": {"this_calculation": ["The learned potential PET-OMat, relaxations and nudged elastic bands for an interstitial's hops, then single points of the smaller cell in MACE-MPA-0 (89 atoms, at least 3 paths, minima and saddles relaxed again with 177 atoms): 12 min on 16 vCPUs (Intel Xeon).", "The learned potential PET-OMat, finite-difference Hessian to precondition DFT's steps, 3 runs (89 atoms): 67 to 82 s each on 4 vCPUs (AMD EPYC), summing to 3.8 min.", "r²SCAN single point, 18 runs (89 atoms, 4 k-points, spin-polarised, charged cell): 39 to 72 s each on 16 vCPUs (AMD EPYC), summing to 17 min.", "r²SCAN single point, 3 runs (89 atoms, 4 k-points, spin-polarised, charged cell): 2.4 to 3.6 min each on 16 vCPUs (AMD EPYC), summing to 9.2 min.", "r²SCAN single point (89 atoms, 4 k-points, spin-polarised, charged cell): 13 min on 32 vCPUs (AMD EPYC).", "Together these used 17 vCPU-hours."]}}